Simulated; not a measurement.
{"formula": "C13H16Ru", "space_group": "P-1", "property": "band gap", "method": {"name": "HSE06, without phonons or spin–orbit coupling, but for the values that name the coupling", "program": "dft", "known_error": "In our tests on crystals of molecules or rare-gas atoms, HSE06's gap was 2 to 4.6 eV narrower than our G₀W₀'s and 3.8 narrower than one measured band gap, though 0.3 above one edge of absorption."}, "notes": ["If this gap lies between the filled and the empty d levels of Ru, excitations within that shell can absorb light far below it.", "HSE06's band edges were sought on its k-mesh, at points where the ground state's bands lie at or near their edges, and where its own levels pointed to a narrower gap. So a place that symmetry doesn't fix is usually taken from those bands, and is only rough.", "Coordinates of k are in the reciprocal axes of the conventional cell."], "values": {"band_gap_eV": 4.2, "gap_type": "indirect", "valence_top_at": "zone-boundary point k = (0.5, 0, −0.5)", "conduction_bottom_at": "near k = (0.07, 0.11, 0.07)", "least_direct_gap_eV": 4.26, "least_direct_gap_at": "zone-boundary point k = (0.5, 0, −0.5)", "band_gap_with_spin_orbit_eV": 4.18}, "structure": {"cell": {"a": 7.555, "b": 8.201, "c": 8.397, "alpha": 90.34, "beta": 108.79, "gamma": 92.28}, "sites": [["Ru", "2i", 0.2287, 0.2423, 0.2642], ["C", "2i", 0.0111, 0.9415, 0.8001], ["C", "2i", 0.0099, 0.3017, 0.3773], ["C", "2i", 0.0777, 0.7893, 0.7733], ["C", "2i", 0.1453, -0.006, 0.3257], ["C", "2i", 0.164, 0.2375, 0.5034], ["C", "2i", 0.2197, 0.8351, 0.2936], ["C", "2i", 0.2262, 0.0812, 0.4797], ["C", "2i", 0.244, 0.4453, 0.1053], ["C", "2i", 0.2607, 0.3885, 0.9389], ["C", "2i", 0.3859, 0.2421, 0.9643], ["C", "2i", 0.4035, 0.4493, 0.2551], ["C", "2i", 0.4355, 0.186, 0.1449], ["C", "2i", 0.4919, 0.6946, 0.7218], ["H", "2i", 0.0379, 0.5782, 0.608], ["H", "2i", 0.0764, 0.0098, 0.9165], ["H", "2i", 0.1204, 0.3557, 0.8533], ["H", "2i", 0.1529, 0.7331, 0.3397], ["H", "2i", 0.1447, 0.5402, 0.0949], ["H", "2i", 0.1921, 0.7383, 0.8712], ["H", "2i", 0.2334, 0.3073, 0.6181], ["H", "2i", 0.1917, 0.8145, 0.1591], ["H", "2i", 0.344, 0.0315, 0.5755], ["H", "2i", 0.3162, 0.4887, 0.8797], ["H", "2i", 0.3163, 0.1416, 0.878], ["H", "2i", 0.3703, 0.8323, 0.3571], ["H", "2i", 0.3755, 0.7129, 0.6085], ["H", "2i", 0.4354, 0.545, 0.3514], ["H", "2i", 0.4857, 0.7253, 0.0656], ["H", "2i", 0.4955, 0.0663, 0.1668]], "relaxed_in": "r²SCAN+rVV10", "starting_structure": "a measured one from the Crystallography Open Database"}, "ground_state": {"method": "r²SCAN+rVV10", "program": "dft", "energy_above_hull_meV_per_atom": 162, "band_gap_eV": 3.38, "magnetic_order": "none"}, "notes_on_the_results": {"notes": ["The gap with spin–orbit coupling is HSE06's, less the 0.02 eV that the coupling takes from the gap in r²SCAN on this structure."]}, "run_times": {"this_property": ["HSE06 single point with band energies (60 atoms, 12 k-points, bands at 8 k-points): 40 s on 16 vCPUs (AMD EPYC).", "r²SCAN single point, 2 runs (60 atoms): 7 s (3×3×3 k-mesh) and 25 s (80 k-points) on 16 vCPUs (AMD EPYC).", "r²SCAN single point with band energies, 2 runs (60 atoms, 3×3×3 k-mesh): 15 s (bands at 39 k-points) and 21 s (bands at 107 k-points) on 16 vCPUs (AMD EPYC).", "r²SCAN+SOC single point with band energies (60 atoms, 3×3×3 k-mesh, with a search for the band edges over many further k-points): 26 s on 16 vCPUs (AMD EPYC).", "Together these used 36 vCPU-minutes.", "Of these, the runs added for a study of the band edges with spin–orbit coupling (methods run: r²SCAN, r²SCAN+SOC) used 25 vCPU-minutes.", "A calculation may also rest on runs that weren't added for it."]}}